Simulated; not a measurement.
{"material": "amorphous Al₈₅Ge₁₀La₅ oxide", "family": "optical oxide films and glasses", "design": {"base": "Al", "second": "La", "second_percent": 5, "third": "Ge", "third_percent": 10, "fourth": null, "fourth_percent": 0}, "nominal_atomic_percent": {"Al": 33.33, "Ge": 3.92, "La": 1.96, "O": 60.78}, "method": "One cell of this glass, which learned potentials quenched from the melt and DFT then relaxed. One cell's values scatter about the glass's. Springs kept the hot anions from pairing. So fast a quench leaves more disorder than a real glass has, and the composition may really crystallise or unmix. VASP then calculated the cells in r²SCAN+rVV10 at one k-point, without spin. A cell counts as relaxed if no force is over 0.15 eV/Å. A learned potential proposes how the ions follow a strain or a field, and directions in which it slides are pinned. That can leave one cell's modulus a fifth too high. The moduli are Voigt's averages, an upper bound. Neighbours are counted within 1.32 times the cation's usual distance to its three nearest anions, and their means are over the cations. The mean bond length averages each kind of bond's median. The formation energy is from the elements' crystals and molecules, whose runs had their own cutoff and k-meshes, with no correction. ε∞ and the Born charges are plain r²SCAN's. The spectrum is VASP's r²SCAN+U, with a U of 3 eV on La's 4f shell, in Dudarev's form. It is of independent electrons on a 2×2×2 mesh, with the empty bands raised by HSE06's shift from r²SCAN+U's levels. Tauc's line is fitted where α is 30,000 to 200,000 per cm, and no gap is given where it ends well below the cells' lowest transitions. The index is at 633 nm, from ε∞ in a finite field, with that spectrum's dispersion.", "check_against_measurements": {"summary": "Against measurements on dense films and bulk glasses of oxides and oxynitrides, this method's mean error, and its root-mean-square error in a change, were: density 1% low and 5% (45 cases); Young's modulus 18% low and 21% (29 cases); index 1% high and 3% (34 cases); dielectric constant κ 3% low and 37% (76 cases); Tauc gap 13% low and 23% (31 cases, and 1 with no value). Over amorphous materials of all sorts, they were 1% high and 2% for 50 bond lengths, and 1% high and 13% for 53 coordination numbers. No formation energy or thermal conductivity was compared. Those cases had no U on La, so the Tauc gap and the index with it haven't been compared with measurements.", "properties": {"density": {"bar": "met", "least_change_taken_as_resolved": "12%"}, "Young's modulus": {"bar": "missed, with an error in a change of 21% (23% among films), against a bar of 11% and 64% for predicting no change", "least_change_taken_as_resolved": "26%"}, "refractive index": {"bar": "missed, with an error in a change of 4.1% among films, against a bar of 3.5% and 19% for predicting no change", "least_change_taken_as_resolved": "7%"}, "dielectric constant κ": {"bar": "missed, with an error in a change of 37% (45% among films), against a bar of 15% and 90% for predicting no change", "least_change_taken_as_resolved": "57%"}, "Tauc gap": {"bar": "missed, with an error in a change of 23%, against a bar of 9% and 39% for predicting no change", "least_change_taken_as_resolved": "26%"}, "mean bond length": {"bar": "missed, with an error in a change of 2.7% among films, against a bar of 2% and 22% for predicting no change", "least_change_taken_as_resolved": "4%"}, "mean coordination number": {"bar": "missed, with an error in a change of 13% (15% among films), against a bar of 10% and 69% for predicting no change", "least_change_taken_as_resolved": "17%"}}}, "atoms_in_the_cell": {"Al": 34, "Ge": 4, "La": 2, "O": 62}, "density_g_per_cm3": 3.738, "youngs_modulus_gpa": 138.719, "mean_coordination": 4.825, "mean_bond_length_angstrom": 1.882, "formation_energy_ev_per_atom": -3.084, "static_dielectric_constant": 11.376, "refractive_index": 1.741, "tauc_gap_ev": 5.228, "bulk_modulus_gpa": 117.411, "shear_modulus_gpa": 53.227, "electronic_dielectric_constant": 2.983, "hse06_gap_between_levels_at_gamma_ev": 5.363, "failures": [], "structure_from_the_learned_potential": {"cubic_cell_side_angstrom": 10.322, "positions_angstrom": {"Al": [[5.944, 0.208, 9.31], [1.501, 6.128, 7.261], [10.009, 2.222, 6.728], [0.327, 6.014, 0.292], [4.603, 9.709, 6.61], [6.672, 4.061, 6.407], [0.092, 0.761, 9.447], [4.704, 2.455, 0.436], [3.664, 9.667, 2.935], [6.845, 6.869, 7.816], [8.527, 9.649, 7.565], [2.568, 3.369, 6.037], [6.552, 1.32, 6.242], [3.588, 2.348, 3.13], [9.174, 0.279, 4.658], [5.762, 5.731, 0.117], [1.546, 8.543, 2.193], [4.219, 4.491, 8.182], [9.425, 4.85, 5.724], [6.85, 5.917, 4.062], [1.982, 0.516, 5.313], [3.901, 7.351, 8.391], [0.679, 5.597, 3.342], [3.126, 9.845, 9.995], [0.888, 8.568, 8.616], [6.344, 3.27, 3.369], [5.329, 8.223, 1.085], [0.355, 8.062, 5.614], [8.377, 5.158, 1.766], [9.266, 5.815, 8.25], [9.041, 7.916, 2.699], [2.813, 5.937, 1.42], [2.64, 1.484, 8.165], [9.547, 2.853, 3.41]], "Ge": [[6.844, 8.762, 5.104], [9.129, 0.219, 1.661], [8.261, 8.281, 10.239], [1.462, 3.107, 0.832]], "La": [[7.979, 3.103, 9.413], [3.718, 6.284, 4.921]], "O": [[0.512, 9.888, 4.999], [0.6, 6.703, 8.789], [6.366, 2.608, 5.02], [1.56, 7.151, 1.144], [9.458, 1.092, 7.977], [5.213, 2.366, 2.343], [9.304, 7.193, 0.93], [7.11, 4.762, 0.627], [5.216, 9.178, 2.482], [10.303, 9.343, 2.325], [4.409, 6.575, 1.042], [1.925, 4.954, 6.027], [7.539, 5.225, 7.718], [3.018, 0.76, 3.82], [8.763, 1.097, 3.098], [4.826, 4.104, 9.848], [1.14, 2.303, 9.613], [1.442, 1.962, 6.372], [3.766, 1.193, 9.579], [5.986, 7.32, 4.617], [9.533, 4.868, 9.73], [2.42, 5.518, 3.075], [7.989, 0.224, 6.053], [2.694, 8.346, 3.55], [5.426, 6.504, 8.822], [7.726, 4.98, 5.26], [9.546, 2.015, 5.061], [8.032, 3.631, 2.78], [8.313, 7.256, 8.772], [7.336, 8.228, 6.732], [10.148, 5.157, 1.873], [3.12, 0.265, 6.646], [9.957, 6.317, 6.52], [5.596, 4.879, 3.531], [3.356, 3.263, 4.54], [1.903, 7.577, 6.31], [4.878, 9.249, 10.002], [5.62, 10.049, 5.171], [3.077, 2.63, 1.412], [3.045, 5.825, 8.172], [7.985, 6.475, 2.914], [9.277, 1.339, 0.376], [10.243, 4.336, 4.291], [3.33, 3.044, 7.623], [1.626, 0.069, 8.799], [1.876, 4.788, 0.388], [4.547, 8.029, 6.923], [5.639, 0.424, 7.575], [8.354, 8.934, 4.166], [7.512, 9.64, 9.095], [7.955, 9.264, 1.476], [6.713, 7.378, 0.491], [0.565, 2.576, 2.232], [2.658, 8.315, 9.144], [9.699, 3.863, 7.163], [10.072, 8.843, 7.189], [7.026, 2.625, 7.373], [0.119, 7.242, 3.886], [9.984, 9.282, 9.781], [5.097, 4.813, 6.653], [6.226, 1.663, 10.229], [2.652, 9.74, 1.379]]}}, "structure_relaxed_by_dft": {"cubic_cell_side_angstrom": 10.325, "positions_angstrom": {"Al": [[5.946, 0.212, 9.311], [1.495, 6.127, 7.263], [10.008, 2.225, 6.736], [0.337, 6.019, 0.293], [4.598, 9.718, 6.61], [6.671, 4.058, 6.407], [0.092, 0.752, 9.441], [4.7, 2.46, 0.435], [3.676, 9.677, 2.945], [6.844, 6.868, 7.813], [8.519, 9.636, 7.562], [2.555, 3.371, 6.041], [6.549, 1.32, 6.234], [3.589, 2.359, 3.129], [9.18, 0.278, 4.662], [5.763, 5.739, 0.114], [1.557, 8.543, 2.208], [4.213, 4.491, 8.183], [9.427, 4.851, 5.73], [6.858, 5.92, 4.06], [1.985, 0.523, 5.315], [3.898, 7.35, 8.38], [0.682, 5.589, 3.353], [3.126, 9.852, 10.001], [0.897, 8.566, 8.605], [6.351, 3.272, 3.363], [5.335, 8.229, 1.087], [0.361, 8.073, 5.616], [8.393, 5.179, 1.74], [9.264, 5.81, 8.255], [9.044, 7.92, 2.701], [2.817, 5.937, 1.416], [2.636, 1.486, 8.17], [9.546, 2.85, 3.414]], "Ge": [[6.848, 8.776, 5.104], [9.138, 0.215, 1.667], [8.267, 8.281, 10.24], [1.453, 3.109, 0.83]], "La": [[7.979, 3.095, 9.42], [3.733, 6.264, 4.919]], "O": [[0.516, 9.896, 4.999], [0.599, 6.702, 8.799], [6.367, 2.614, 5.017], [1.566, 7.156, 1.151], [9.455, 1.087, 7.975], [5.215, 2.376, 2.34], [9.306, 7.178, 0.932], [7.106, 4.765, 0.624], [5.23, 9.184, 2.489], [10.315, 9.34, 2.325], [4.411, 6.584, 1.044], [1.916, 4.958, 6.027], [7.537, 5.223, 7.719], [3.021, 0.767, 3.823], [8.763, 1.096, 3.103], [4.82, 4.108, 9.846], [1.134, 2.302, 9.609], [1.434, 1.964, 6.381], [3.763, 1.198, 9.587], [5.994, 7.32, 4.622], [9.53, 4.871, 9.749], [2.42, 5.51, 3.07], [7.981, 0.212, 6.046], [2.709, 8.352, 3.564], [5.424, 6.51, 8.821], [7.728, 4.976, 5.26], [9.541, 2.018, 5.07], [8.039, 3.636, 2.77], [8.314, 7.258, 8.766], [7.332, 8.233, 6.74], [10.165, 5.156, 1.878], [3.116, 0.274, 6.655], [9.959, 6.318, 6.528], [5.601, 4.882, 3.533], [3.349, 3.266, 4.546], [1.9, 7.588, 6.336], [4.884, 9.261, 10.01], [5.614, 10.065, 5.17], [3.076, 2.644, 1.413], [3.041, 5.826, 8.171], [7.995, 6.476, 2.914], [9.285, 1.327, 0.37], [10.24, 4.332, 4.296], [3.316, 3.049, 7.627], [1.629, 0.068, 8.805], [1.877, 4.794, 0.379], [4.553, 8.034, 6.918], [5.639, 0.426, 7.576], [8.373, 8.933, 4.172], [7.515, 9.651, 9.099], [7.966, 9.251, 1.488], [6.714, 7.38, 0.487], [0.558, 2.565, 2.233], [2.666, 8.32, 9.146], [9.704, 3.869, 7.174], [10.068, 8.843, 7.185], [7.033, 2.621, 7.371], [0.128, 7.24, 3.891], [9.992, 9.273, 9.777], [5.095, 4.812, 6.656], [6.224, 1.668, 10.23], [2.659, 9.739, 1.387]]}}, "run_times": ["melt and quench on the learned potential PET-MAD-S 1.6 (with VASP's single points, to correct its pressure), 6 runs (102 atoms): 8,475 to 8,692 s each on 4 vCPUs (AMD EPYC).", "r²SCAN+rVV10 relaxation in VASP, 6 runs (102 atoms): 440 to 662 s each on 16 vCPUs (AMD EPYC).", "r²SCAN response to a field in VASP, 4 runs (102 atoms): 1,467 to 1,850 s each on 16 vCPUs (AMD EPYC).", "r²SCAN+rVV10 force constants in VASP, 4 runs (102 atoms): 734 to 1,517 s each on 16 vCPUs (AMD EPYC).", "r²SCAN+rVV10 elastic constants in VASP, 6 runs (102 atoms): 954 to 2,799 s each on 16 vCPUs (AMD EPYC).", "HSE06 levels in VASP, 4 runs (102 atoms): 139 to 332 s each on 16 vCPUs (AMD EPYC, Intel Xeon).", "r²SCAN+U levels in VASP, 4 runs (102 atoms): 134 to 223 s each on 4 vCPUs (AMD EPYC).", "r²SCAN+U optical spectrum in VASP, 4 runs (102 atoms): 396 to 501 s each on 16 vCPUs (AMD EPYC)."]}